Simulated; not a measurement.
{"material": "amorphous SiO₂/largely crystalline HfO₂ with an oxide layer of 75% Mo and 25% La", "family": "dipole layers between amorphous silica and largely crystalline hafnia", "design": {"dopant": "Mo", "codopant": "La", "share": 25}, "added_cations_1e14_per_cm2": {"La": 1.81, "Mo": 5.44}, "method": "Learned potentials made this structure. NEP89 quenched the two films, and PET-MAD relaxed them, and then, with every mass set to 25 u, melted the middle of the stack at 5000 K, held it at 3200 K for 4.5 ps, cooled it to 1400 K in 9 ps and then to 100 K, and relaxed it. r²SCAN at 500 eV (PAW, Γ point, dipole correction) then relaxed it for up to 12 steps, towards 0.12 eV/Å. Atoms tagged 0 stayed where the potentials put them, and those tagged 2 moved as one body. The undoped stacks' and crystalline oxides' values were calculated beforehand in the DFT code, with the same PAW files. A threshold shift is the vacuum step of a blank, which is the same stack with a layer of HfO₂, less this stack's.", "check_against_measurements": "This method missed its check: for six elements, differences between mean shifts were 0.32 V off, where 0.25 was allowed and predicting no change gives 0.44. That supports a large change's direction, and not its size. The other quantities are unchecked. No measured shift was compared for Mo.", "limits": "There is no silicon channel, gate metal or fixed charge, and the layer was put at the interface by hand. The potentials have no explicit long-range electrostatics. PET-MAD's energies favour large dipoles more than r²SCAN's do, so it probably exaggerates differences between layers. The slab's free faces can set its gap. The melt's height is fixed by an assumed volume for each oxide, which the added thickness mostly repeats.", "note": "This is one small glass. Its step scatters from glass to glass by 0.6 to 1.2 V, depending on the layer, so only the mean of many is a prediction. A state's shares are as the DFT code divides it among the atoms, and another division would give other shares.", "zero_of_the_shifts": "The blank only adds HfO₂ to HfO₂, which should shift nothing, yet its vacuum step lies 0.26 ± 0.05 V from that of the stack with no layer, for an unknown cause. So the zero of these shifts is unsure by about that much, and those from the blank were mostly more negative than the measured ones.", "threshold_shift_of_all_cells_V": {"mean": -0.326, "standard_error": 0.084, "cells": 125, "mean_from_the_stack_with_no_layer": -0.053}, "r2SCAN": {"vacuum_step_hafnia_less_silica_eV": -1.603, "slab_gap_eV": 3.01, "highest_filled_state_shares": {"Si": 0.0, "O": 0.95, "Hf": 0.05, "Mo": 0.0, "La": 0.0}, "lowest_empty_state_shares": {"Si": 0.0, "O": 0.38, "Hf": 0.05, "Mo": 0.56, "La": 0.01}, "threshold_shift_V": -0.418, "largest_force_left_eV_per_angstrom": 0.491, "dopants": {"La": {"effective_coordination_number": 6.11, "oxygen_bond_angstrom": 2.47, "share_of_its_oxygens_on_Si": 0.27, "share_of_its_oxygens_on_Hf": 0.36}, "Mo": {"effective_coordination_number": 4.1, "oxygen_bond_angstrom": 1.795, "share_of_its_oxygens_on_Si": 0.15, "share_of_its_oxygens_on_Hf": 0.52}}, "Si_O_Si_bridges": 45, "oxygens_on_one_Si": 6, "O_O_bonds": 0}, "structure_from_the_learned_potentials": {"cell_angstrom": [10.5, 10.5, 30.0], "elements": "Si O O Si O O Si O O O O O O O O O O O Si Si O Si O O O O Si Si O O Si O O Si Si O Si O Si Si O O O O Si Si O O O O O O O Si Si O O O Si Si Si O O Si O O O Si O O O Si O Hf Hf O Hf O O O Hf O O Hf O O O O O O Hf Hf Hf O O O O Hf O Hf Hf O O Hf Hf O O Hf O Hf Hf O Hf O Hf O Hf O O O O O Hf O O Hf O O O Hf O O O O O O O O O O O Hf O Hf O O Mo O O O O O Mo O O O O O O O Mo La O Mo La O O O O Mo O Mo O", "tags": "11011001011100100110111101100100010001010000011110010010001101101000101011122212211221222112121122221112122112222112111122112212112121122122111211111111111111111111111111111", "positions_angstrom": [[5.339, 10.216, 10.611], [3.463, 6.803, 9.513], [6.627, 9.704, 5.203], [0.661, 0.397, 11.188], [7.605, 6.453, 11.994], [6.718, 4.893, 7.396], [4.509, 2.993, 8.11], [5.893, 2.908, 8.944], [7.6, 8.615, 7.494], [2.504, 2.691, 10.294], [5.136, 5.788, 11.181], [6.67, 10.078, 9.65], [5.556, 5.339, 5.059], [1.045, 4.351, 5.72], [4.101, 9.737, 9.645], [8.348, 3.036, 8.06], [1.243, 9.675, 5.334], [7.356, 4.84, 9.942], [0.682, 5.821, 10.946], [0.204, 8.68, 6.11], [4.109, 4.985, 14.478], [9.757, 9.644, 13.712], [3.501, 2.74, 12.715], [0.461, 7.046, 9.859], [4.457, 6.346, 7.179], [10.201, 0.112, 12.468], [3.64, 6.478, 11.094], [7.862, 9.688, 6.279], [9.864, 2.401, 6.023], [0.389, 4.373, 10.256], [4.021, 10.445, 8.219], [7.293, 3.114, 5.611], [2.915, 6.08, 5.086], [0.999, 2.983, 9.698], [3.371, 5.82, 8.242], [4.822, 3.277, 6.53], [7.117, 3.914, 8.64], [0.824, 9.622, 10.22], [1.555, 5.878, 5.976], [6.687, 6.121, 10.716], [3.652, 4.265, 8.659], [3.831, 10.454, 5.099], [1.917, 5.953, 7.557], [3.85, 1.557, 8.309], [6.113, 4.17, 6.058], [3.28, 1.81, 11.406], [6.684, 7.395, 9.694], [8.559, 6.054, 14.456], [8.49, 10.42, 14.482], [1.891, 1.73, 5.952], [5.171, 9.845, 7.238], [1.515, 1.239, 17.197], [8.015, 0.734, 6.768], [0.844, 2.901, 6.456], [8.878, 6.651, 12.979], [9.223, 9.119, 5.601], [2.683, 10.059, 7.384], [0.941, 3.118, 8.07], [0.031, 8.533, 9.306], [7.44, 8.716, 9.122], [2.395, 0.167, 5.897], [3.624, 7.697, 12.152], [5.006, 8.716, 18.883], [8.362, 2.306, 6.589], [6.23, 3.704, 13.151], [4.749, 7.971, 5.18], [0.517, 7.113, 5.718], [4.431, 6.442, 5.565], [8.965, 8.734, 9.671], [0.293, 8.938, 7.717], [0.183, 1.693, 10.316], [5.069, 9.499, 5.638], [2.397, 9.791, 19.484], [9.076, 7.123, 19.367], [0.912, 9.01, 20.718], [3.701, 9.141, 23.121], [4.818, 7.393, 23.41], [6.183, 0.39, 24.882], [4.989, 7.41, 21.275], [3.699, 5.646, 23.122], [4.816, 0.392, 23.408], [8.467, 4.142, 17.754], [4.385, 1.018, 17.67], [7.482, 9.135, 24.511], [3.701, 2.144, 23.12], [10.194, 7.34, 21.255], [8.951, 5.639, 23.122], [6.227, 2.136, 22.924], [8.626, 0.386, 24.933], [2.137, 0.706, 11.889], [7.669, 5.786, 16.229], [2.233, 9.14, 24.515], [1.188, 5.563, 20.848], [3.377, 3.894, 24.934], [8.985, 6.833, 17.382], [5.193, 3.933, 21.27], [8.626, 3.884, 24.932], [4.816, 3.894, 23.408], [8.63, 7.388, 24.939], [7.478, 2.135, 24.508], [6.277, 1.912, 20.74], [3.106, 7.35, 17.626], [5.511, 2.765, 19.062], [2.23, 2.142, 24.51], [3.773, 3.87, 19.645], [0.934, 3.892, 24.884], [8.952, 9.135, 23.121], [3.691, 7.186, 19.52], [6.015, 9.776, 16.205], [10.07, 7.387, 23.413], [10.066, 3.887, 23.409], [0.981, 9.13, 22.931], [7.481, 5.636, 24.511], [0.091, 8.453, 18.955], [6.035, 9.267, 20.567], [3.382, 7.394, 24.941], [1.071, 2.243, 20.829], [7.979, 2.935, 20.32], [4.701, 2.191, 15.233], [4.941, 0.416, 21.296], [6.229, 9.134, 22.927], [6.189, 7.388, 24.884], [4.678, 8.215, 16.714], [0.852, 3.907, 17.351], [6.184, 3.89, 24.882], [2.23, 5.642, 24.514], [2.374, 3.854, 21.182], [0.977, 2.136, 22.926], [5.046, 5.638, 19.33], [5.542, 2.781, 17.014], [6.228, 5.637, 22.926], [0.239, 0.384, 21.213], [0.978, 5.636, 22.928], [10.329, 3.894, 21.295], [8.078, 5.389, 20.095], [3.376, 0.393, 24.932], [8.95, 2.135, 23.118], [10.343, 2.483, 19.208], [0.939, 7.387, 24.889], [0.935, 0.392, 24.883], [3.69, 3.842, 17.394], [6.313, 5.825, 20.841], [7.375, 7.739, 20.303], [10.066, 0.386, 23.409], [4.193, 10.296, 13.823], [10.188, 6.014, 12.218], [4.737, 3.496, 13.91], [9.23, 8.239, 13.156], [6.196, 8.112, 14.034], [8.656, 9.7, 17.202], [2.542, 5.46, 19.332], [1.988, 3.074, 15.029], [2.774, 0.505, 18.137], [2.237, 7.437, 20.901], [7.193, 0.273, 20.107], [6.165, 6.954, 16.634], [2.858, 9.694, 16.712], [2.244, 5.696, 11.441], [3.727, 7.96, 14.925], [2.68, 1.995, 19.529], [9.167, 3.842, 19.324], [2.33, 0.695, 14.788], [0.485, 9.524, 14.776], [2.128, 4.27, 16.33], [0.938, 7.911, 16.7], [5.619, 9.317, 11.866], [1.663, 5.895, 15.774], [10.361, 5.449, 19.3], [7.306, 1.624, 16.753], [7.621, 10.494, 16.129], [4.741, 1.199, 11.041], [4.68, 8.602, 13.449], [6.418, 4.223, 16.083]]}, "structure_after_r2SCAN": {"cell_angstrom": [10.5, 10.5, 30.0], "elements": "Si O O Si O O Si O O O O O O O O O O O Si Si O Si O O O O Si Si O O Si O O Si Si O Si O Si Si O O O O Si Si O O O O O O O Si Si O O O Si Si Si O O Si O O O Si O O O Si O Hf Hf O Hf O O O Hf O O Hf O O O O O O Hf Hf Hf O O O O Hf O Hf Hf O O Hf Hf O O Hf O Hf Hf O Hf O Hf O Hf O O O O O Hf O O Hf O O O Hf O O O O O O O O O O O Hf O Hf O O Mo O O O O O Mo O O O O O O O Mo La O Mo La O O O O Mo O Mo O", "tags": "11011001011100100110111101100100010001010000011110010010001101101000101011122212211221222112121122221112122112222112111122112212112121122122111211111111111111111111111111111", "positions_angstrom": [[5.394, 10.229, 10.579], [3.459, 6.817, 9.494], [6.627, 9.704, 5.203], [0.72, 0.426, 11.131], [7.635, 6.546, 11.931], [6.718, 4.893, 7.396], [4.509, 2.993, 8.11], [5.89, 2.917, 8.947], [7.6, 8.615, 7.494], [2.559, 2.747, 10.324], [5.161, 5.856, 11.15], [6.722, 10.108, 9.624], [5.556, 5.339, 5.059], [1.045, 4.351, 5.72], [4.142, 9.731, 9.64], [8.348, 3.036, 8.06], [1.243, 9.675, 5.334], [7.365, 4.861, 9.927], [0.732, 5.853, 10.932], [0.204, 8.68, 6.11], [4.299, 5.204, 13.881], [9.8, 9.719, 13.636], [3.644, 2.68, 12.767], [0.504, 7.071, 9.849], [4.457, 6.346, 7.179], [10.209, 0.152, 12.367], [3.66, 6.522, 11.076], [7.862, 9.688, 6.279], [9.864, 2.401, 6.023], [0.45, 4.41, 10.237], [4.021, 10.445, 8.219], [7.293, 3.114, 5.611], [2.915, 6.08, 5.086], [1.059, 3.019, 9.693], [3.371, 5.82, 8.242], [4.822, 3.277, 6.53], [7.117, 3.914, 8.64], [0.886, 9.646, 10.179], [1.555, 5.878, 5.976], [6.705, 6.159, 10.675], [3.652, 4.265, 8.659], [3.831, 10.454, 5.099], [1.917, 5.953, 7.557], [3.85, 1.557, 8.309], [6.113, 4.17, 6.058], [3.362, 1.855, 11.413], [6.694, 7.423, 9.65], [8.556, 6.035, 14.34], [8.534, 10.484, 14.406], [1.891, 1.73, 5.952], [5.171, 9.845, 7.238], [1.784, 1.577, 16.93], [8.015, 0.734, 6.768], [0.844, 2.901, 6.456], [8.91, 6.697, 12.907], [9.223, 9.119, 5.601], [2.683, 10.059, 7.384], [0.941, 3.118, 8.07], [0.062, 8.548, 9.302], [7.476, 8.736, 9.114], [2.395, 0.167, 5.897], [3.614, 7.809, 12.05], [5.006, 8.846, 18.631], [8.362, 2.306, 6.589], [6.333, 3.616, 12.807], [4.749, 7.971, 5.18], [0.517, 7.113, 5.718], [4.431, 6.442, 5.565], [8.997, 8.746, 9.676], [0.293, 8.938, 7.717], [0.244, 1.725, 10.282], [5.069, 9.499, 5.638], [2.375, 9.926, 19.23], [9.016, 7.288, 19.076], [0.867, 9.173, 20.44], [3.645, 9.322, 22.853], [4.762, 7.574, 23.142], [6.127, 0.571, 24.615], [4.944, 7.601, 21.021], [3.643, 5.827, 22.854], [4.76, 0.573, 23.14], [8.238, 4.27, 17.512], [4.563, 1.082, 17.671], [7.426, 9.316, 24.243], [3.645, 2.325, 22.852], [10.13, 7.515, 20.984], [8.895, 5.82, 22.854], [6.171, 2.317, 22.656], [8.57, 0.567, 24.665], [2.192, 0.737, 11.85], [7.605, 5.771, 16.055], [2.177, 9.321, 24.247], [1.096, 5.757, 20.574], [3.321, 4.074, 24.666], [8.8, 6.978, 17.126], [5.125, 4.114, 21.029], [8.57, 4.065, 24.664], [4.76, 4.075, 23.14], [8.574, 7.568, 24.671], [7.422, 2.316, 24.241], [6.205, 2.087, 20.489], [3.131, 7.529, 17.388], [5.473, 3.008, 18.84], [2.174, 2.323, 24.242], [3.693, 4.063, 19.402], [0.878, 4.073, 24.616], [8.896, 9.316, 22.853], [3.634, 7.383, 19.3], [6.174, 9.807, 16.201], [10.014, 7.568, 23.145], [10.01, 4.068, 23.141], [0.925, 9.312, 22.663], [7.425, 5.817, 24.243], [0.116, 8.52, 18.673], [6.014, 9.443, 20.305], [3.326, 7.575, 24.673], [1.01, 2.414, 20.552], [7.923, 3.099, 20.086], [4.566, 2.262, 15.168], [4.89, 0.581, 21.029], [6.173, 9.314, 22.659], [6.133, 7.568, 24.616], [4.757, 8.276, 16.465], [0.608, 4.064, 17.03], [6.128, 4.071, 24.614], [2.174, 5.823, 24.246], [2.28, 4.059, 20.919], [0.921, 2.317, 22.658], [4.961, 5.822, 19.108], [5.496, 2.868, 16.808], [6.172, 5.818, 22.658], [0.192, 0.556, 20.933], [0.922, 5.817, 22.66], [10.242, 4.07, 21.016], [8.022, 5.562, 19.85], [3.32, 0.574, 24.665], [8.894, 2.316, 22.85], [10.275, 2.666, 18.93], [0.883, 7.568, 24.621], [0.879, 0.573, 24.616], [3.595, 3.958, 17.201], [6.254, 6.004, 20.583], [7.337, 7.912, 20.045], [10.01, 0.567, 23.141], [4.301, 10.386, 13.728], [10.222, 6.048, 12.186], [4.981, 3.648, 13.828], [9.284, 8.272, 13.166], [6.089, 8.137, 14.153], [8.79, 9.988, 17.192], [2.453, 5.666, 19.068], [1.905, 3.279, 14.754], [2.887, 0.649, 17.92], [2.182, 7.612, 20.69], [7.148, 0.467, 19.848], [6.031, 6.816, 16.524], [2.949, 9.903, 16.516], [2.28, 5.734, 11.456], [3.574, 8.098, 14.781], [2.661, 2.138, 19.353], [9.078, 3.999, 19.068], [2.428, 0.956, 14.552], [0.554, 9.67, 14.658], [2.008, 4.342, 16.147], [1.09, 8.073, 16.406], [5.704, 9.308, 11.827], [1.752, 5.983, 15.581], [10.27, 5.588, 19.007], [7.291, 1.798, 16.551], [7.712, 10.641, 16.068], [4.794, 1.206, 11.0], [4.665, 8.682, 13.364], [6.23, 4.202, 15.531]]}, "run_times": ["melt and quench of 2 cells with the learned potential PET-MAD, 64 runs (173 atoms): 2,351 to 5,609 s each on 4 vCPUs (AMD EPYC, Intel Xeon).", "r²SCAN relaxation, 127 runs (173 atoms): 161 to 933 s each on 16 vCPUs (AMD EPYC, Intel Xeon).", "HSE06 single point, 4 runs (173 atoms): 524 to 1,061 s each on 16 vCPUs (AMD EPYC, Intel Xeon)."]}